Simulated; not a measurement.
{"film": "amorphous InGaZnO₄ of low density (5.53 g/cm³)", "atoms_in_a_cell": {"In": 24, "Ga": 24, "Zn": 24, "O": 96}, "method": "Plane-wave PAW calculations in our DFT code, on periodic amorphous cells of about 72 metal atoms, which a learned potential quenched and r²SCAN relaxed. The other methods are single points there, and the nuclei are at rest. DD-PBE0 has 1/ε∞ of exact exchange, and HISS is a double range-separated hybrid. DD-RSH-CAM has Thomas and Fermi's range here, counting the d shells, which isn't fitted to ε(q) as the published method's is. In the gaps that share is 0.292 and that range 1.27 Å⁻¹, while for ε∞ DD-PBE0's share is 1.11 over r²SCAN's ε∞ of the cell. The structures are from the one k-point (¼, ¼, ¼), and the levels and masses from a 2×2×2 mesh that includes Γ. Permittivities are by perturbation theory, with the field on a shifted 2×2×2 mesh. The middle of the smooth cutoff is at 540 eV, or 510 in the hybrids and 570 in TASK, and the ageing's trials were at 330.", "film's_making": "The film is modelled by 8 cubic, periodic and stoichiometric cells of 168 atoms, with no surface and no hydrogen of their own. A learned potential cooled each from a melt, at 10 K/ps from 1,900 to 700 K, in a swollen box that it then released, which left it less dense, with wider voids. r²SCAN relaxed the cells to zero pressure, though a cube keeps a shear stress of about 1 GPa, and aged them: it put a vacancy (neutral, and +2) or a proton at each O, or a hydride beside each metal atom, relaxed, undid that and relaxed again, and kept any form that was over 0.04 eV lower with no O–O or metal–metal bond. A wider search can still find lower ones. A sputtered or ALD film isn't made so, and its structure may differ.", "definitions": "The gap is from the highest filled level to the lowest empty one. The former is a localised tail state, so it isn't a Tauc gap. An edge's zero is the electrostatic potential within 0.5 Å of the O nuclei, less the free atom's, as a mean. It depends on the PAW datasets, so only changes between films in one method mean anything. Those aren't band offsets, since the zero moves with O's neighbours, as a core level does. The mass is the mean of three at the conduction band's minimum, with no carriers. The ions' part is harmonic and at fixed strain, and one soft mode can raise it greatly, so a film's is its cells' median. A metal atom is bonded to each O within 2.65 Å for In, 2.4 for Ga and 2.5 for Zn. The number of atoms that a state is spread over is the inverse of the sum of their shares' squares. Bragg strength is the mean of the three largest |⟨exp(ik·r)⟩|², and crystal-like atoms are counted by Steinhardt's q₆, each for the more ordered of the cations and the anions. A cell that passed 0.35 or 25% was dropped.", "known_errors": "In one cell of InGaZnO₄, Γ alone gave gaps within 0.05 eV (1.1%) of this mesh's in r²SCAN, TASK, HSE06, PBE0, DD-RSH-CAM and G₀W₀, and finer meshes raised r²SCAN's ε∞ by 0.4%. G₀W₀'s gap there, at Γ, was 21% wider from HSE06 than from r²SCAN. Before any ageing, eight cells of InGaZnO₄ that were three times as large had mean gaps at Γ 11 ± 4% narrower in r²SCAN and 7 ± 2% in HSE06 than eight of this size (with standard errors). So the gap isn't converged in size, probably since a larger cell holds a deeper tail state. In r²SCAN those cells were 1.3 ± 0.8% denser, and their mean bonds 0.1 to 0.2% longer. For ten cells drawn at random across the films, r²SCAN in VASP (at 600 eV, with its own PAW datasets) gave gaps at Γ 1.2 to 2.7% narrower than our DFT code's, and pressures of 0.8 to 1.1 GPa, which our DFT code's stiffnesses turn into 0.8 to 1.2% more volume. With harder datasets, at 750 eV and Γ alone, one of them had −0.6 GPa.", "lab_check": "Against measured films, r²SCAN's densities of InGaZnO₄, In₂O₃ and Ga₂O₃ were 2.3% off and the peaks of six bond lengths 0.9% (root mean squares), within our bars of 5 and 2%. Ten measured gaps, of eight compositions from In:Ga:Zn 1:0:1 to Ga₂O₃, were compared with the nearest of ours. On average HSE06's were 21% too narrow, which misses our bar of 15%, r²SCAN's 56%, TASK's 25% and those of G₀W₀ on r²SCAN 6%, while HISS's were 8% too wide, DD-PBE0's 9% and DD-RSH-CAM's 34%. A measured gap is an extrapolated onset, which leaves out the tail states that set these. HSE06's changes with composition were off by 18% of the measured changes (0.14 eV), within our bar of 50%. With no bar set, for InGaZnO₄ and Ga₂O₃ the root of DD-PBE0's ε∞ was 3 to 5% under the refractive index at 620 to 980 nm, and that ε∞ with the ions' part was 1 and 10% over the static permittivity. The masses and edges weren't checked.", "cell": 5, "structure_in_r²SCAN": {"cube's_side_Å": 13.0894, "positions_Å": ["In 3.385 10.672 8.422", "In 11.527 11.122 8.448", "In 1.108 11.695 10.510", "In 9.481 4.035 5.534", "In 1.368 7.445 13.009", "In 11.187 12.945 11.448", "In 7.981 0.718 5.967", "In 8.402 11.056 10.557", "In 12.913 5.729 2.982", "In 11.589 8.806 10.677", "In 8.559 8.082 11.806", "In 7.579 6.224 6.568", "In 11.238 0.008 2.170", "In 9.307 5.693 1.949", "In 4.512 0.758 6.560", "In 13.012 10.296 0.510", "In 2.994 1.191 9.865", "In 12.456 4.041 7.333", "In 3.504 10.854 5.141", "In 9.651 5.874 8.905", "In 1.121 0.257 0.058", "In 9.740 10.786 0.331", "In 11.145 9.677 3.546", "In 1.369 13.009 6.722", "Ga 0.723 9.603 6.293", "Ga 5.699 8.111 5.157", "Ga 6.527 0.370 8.815", "Ga 1.084 2.623 2.120", "Ga 4.028 0.820 0.130", "Ga 11.053 2.880 2.893", "Ga 5.583 6.446 2.057", "Ga 8.087 11.268 3.085", "Ga 5.083 11.735 11.076", "Ga 9.454 2.470 0.087", "Ga 12.201 7.557 8.056", "Ga 11.206 3.271 10.665", "Ga 4.629 5.349 6.053", "Ga 5.803 8.734 9.908", "Ga 8.812 8.919 5.230", "Ga 6.204 5.460 11.024", "Ga 9.625 5.484 11.939", "Ga 5.896 0.178 3.819", "Ga 6.422 2.106 1.335", "Ga 3.501 6.349 10.965", "Ga 11.334 1.258 5.774", "Ga 0.381 11.443 3.789", "Ga 6.615 3.212 4.574", "Ga 10.955 6.759 4.833", "Zn 3.660 4.104 0.206", "Zn 7.256 8.591 1.595", "Zn 12.807 1.189 8.933", "Zn 2.632 3.401 5.922", "Zn 2.554 4.710 8.470", "Zn 1.179 6.356 5.806", "Zn 9.572 0.214 8.422", "Zn 0.455 4.548 12.928", "Zn 6.750 10.962 6.213", "Zn 1.872 8.215 9.874", "Zn 2.599 11.021 1.416", "Zn 3.739 7.671 7.526", "Zn 8.904 9.202 8.260", "Zn 2.743 0.421 3.370", "Zn 4.884 3.393 9.008", "Zn 4.371 8.983 12.689", "Zn 1.642 8.661 3.214", "Zn 4.093 3.451 2.902", "Zn 5.797 11.680 1.063", "Zn 4.721 9.314 2.452", "Zn 3.302 6.148 3.742", "Zn 13.065 5.839 10.594", "Zn 11.502 7.585 0.799", "Zn 8.073 3.335 9.096", "O 8.275 2.498 4.968", "O 6.449 4.079 9.838", "O 2.508 2.340 3.251", "O 1.508 6.775 3.668", "O 9.911 0.298 6.474", "O 1.296 4.537 6.941", "O 9.024 9.783 3.616", "O 0.017 7.506 9.727", "O 12.262 3.025 9.185", "O 12.240 10.853 10.412", "O 7.381 12.310 4.494", "O 10.516 1.932 11.706", "O 9.925 9.675 11.510", "O 0.098 0.412 11.302", "O 9.596 4.225 10.316", "O 3.637 12.139 10.015", "O 9.457 6.043 5.518", "O 6.167 0.365 2.055", "O 3.415 12.099 6.945", "O 5.356 7.972 1.018", "O 1.657 12.352 4.693", "O 12.741 3.684 2.698", "O 7.678 2.250 0.111", "O 11.095 3.062 6.219", "O 9.787 6.919 0.237", "O 3.096 6.601 6.051", "O 10.230 6.899 10.705", "O 0.124 1.134 1.621", "O 2.545 9.591 6.575", "O 5.894 1.564 5.161", "O 0.287 9.637 4.410", "O 1.495 8.923 1.306", "O 3.721 4.415 4.631", "O 10.666 8.534 5.277", "O 7.634 9.123 10.025", "O 8.325 10.006 6.582", "O 9.684 4.317 0.286", "O 12.106 4.589 11.616", "O 5.532 6.953 6.654", "O 4.968 1.361 8.653", "O 4.161 4.164 7.360", "O 9.898 4.222 3.355", "O 4.283 12.705 4.375", "O 6.459 12.716 7.062", "O 2.962 8.030 11.693", "O 11.614 11.990 0.310", "O 5.331 12.746 12.574", "O 11.041 8.938 8.515", "O 5.363 7.019 10.406", "O 12.682 8.492 12.419", "O 5.250 9.919 11.228", "O 7.476 7.724 4.986", "O 1.398 0.149 8.904", "O 2.755 1.065 11.935", "O 13.062 11.140 7.011", "O 4.189 5.251 1.930", "O 7.428 6.629 2.101", "O 6.093 3.184 2.840", "O 6.568 10.432 2.401", "O 1.469 11.315 12.539", "O 8.599 4.490 7.581", "O 11.581 5.827 8.070", "O 9.286 12.042 1.970", "O 1.816 3.586 0.708", "O 1.730 10.016 9.419", "O 7.786 6.091 11.695", "O 11.015 6.844 2.925", "O 4.287 10.453 0.848", "O 11.254 0.071 9.268", "O 3.029 3.244 9.673", "O 6.611 12.124 10.030", "O 8.019 9.521 0.157", "O 0.293 7.892 6.761", "O 1.650 5.769 11.693", "O 10.402 1.835 1.523", "O 2.665 1.596 6.381", "O 11.312 1.377 3.951", "O 12.448 5.725 5.107", "O 11.256 9.457 1.488", "O 13.031 6.198 0.941", "O 9.405 11.264 8.735", "O 3.126 9.906 3.366", "O 12.793 1.115 6.846", "O 9.249 12.298 11.922", "O 4.885 7.397 3.635", "O 4.535 5.104 11.884", "O 6.404 4.764 5.469", "O 5.377 9.889 5.432", "O 11.660 11.704 3.733", "O 8.472 7.320 8.077", "O 2.945 0.031 1.421", "O 4.717 9.098 8.466", "O 4.696 2.446 0.673", "O 8.030 1.420 8.526", "O 2.836 6.570 9.183", "O 0.819 11.459 2.046"], "greatest_shear_stress_from_being_held_cubic_GPa": 0.5}, "network_in_r²SCAN": {"percent_of_atoms_by_their_number_of_bonds": {"In": {"4": 4, "5": 50, "6": 46}, "Ga": {"4": 88, "5": 12}, "Zn": {"3": 4, "4": 67, "5": 25, "6": 4}, "O": {"2": 1, "3": 52, "4": 47}}, "bonds'_quartiles_Å": {"In–O": [2.101, 2.15, 2.218], "Ga–O": [1.83, 1.855, 1.892], "Zn–O": [1.945, 2.0, 2.085]}, "percent_of_linked_polyhedra_that_share": {"a corner": 79, "an edge": 20, "a face": 1}, "radius_of_a_cell's_widest_void_to_the_nuclei_Å": 2.6, "Bragg_strength": 0.13, "percent_of_crystal-like_atoms": 0, "mean_Bader_charges_e": {"In": 1.94, "Ga": 1.94, "Zn": 1.32, "O": -1.3}}, "edge_states_in_HSE06": {"highest_filled": {"atoms_that_it_is_spread_over": 11, "percent_on": {"In": 1, "Ga": 1, "Zn": 19, "O": 78}}, "lowest_empty": {"atoms_that_it_is_spread_over": 150, "percent_on": {"In": 21, "Ga": 12, "Zn": 15, "O": 52}}}, "warnings_on_these_values": ["permittivities: soft_polar_mode"], "values": {"gap, in eV": {"r²SCAN": 1.24, "TASK": 2.21, "HSE06": 2.42, "HISS": 3.3, "DD-PBE0": 3.53, "DD-RSH-CAM": 4.42, "G₀W₀ on r²SCAN": 3.01}, "valence edge against a reference at the O atoms, in eV": {"r²SCAN": -9.96, "TASK": -10.42, "HSE06": -10.84, "HISS": -11.84, "DD-PBE0": -11.57, "DD-RSH-CAM": -12.48}, "conduction edge against a reference at the O atoms, in eV": {"r²SCAN": -8.72, "TASK": -8.21, "HSE06": -8.42, "HISS": -8.53, "DD-PBE0": -8.03, "DD-RSH-CAM": -8.06}, "electron's effective mass, in m₀": {"r²SCAN": 0.254, "TASK": 0.312, "HSE06": 0.278}, "optical permittivity ε∞": {"r²SCAN": 3.86, "DD-PBE0": 3.45}, "ions' part of the static permittivity": {"r²SCAN": 7.6}, "density, in g/cm³": {"r²SCAN": 5.58}, "mean In–O bond, in Å": {"r²SCAN": 2.17}, "mean Ga–O bond, in Å": {"r²SCAN": 1.867}, "mean Zn–O bond, in Å": {"r²SCAN": 2.031}, "mean number of bonds of In": {"r²SCAN": 5.42}, "mean number of bonds of Ga": {"r²SCAN": 4.12}, "mean number of bonds of Zn": {"r²SCAN": 4.29}, "mean number of bonds of O": {"r²SCAN": 3.46}}, "ageing_in_r²SCAN": {"trials": 370, "of_which_lowered_the_cell": 2, "lower_forms_taken": 2, "each_cell's_fall_in_energy_eV": [0.68], "like_trials_afterwards_at_random_sites": 24, "falls_of_over_0.04_eV_in_those": []}, "note_on_the_runs": "A run of the ageing, or of its test, holds dozens to hundreds of relaxations, of which only the longest gives the steps and atoms below. A figure in a warning there is one run's.", "run_times": ["anneals by molecular dynamics, and relaxations with a learned potential, and not DFT, 7 runs (168 atoms): 155 to 1,146 s each on one shared H100.", "r²SCAN relaxation of the atoms and the volume, in our DFT code, 2 runs (168 atoms): 11 to 16 s each on one H200.", "r²SCAN relaxations that age the cell, in our DFT code, 2 runs (167 atoms): 231 to 1,218 s each on one H200.", "permittivities by perturbation theory, in r²SCAN and then DD-PBE0, in our DFT code (168 atoms): 177 s on one H200.", "single points in r²SCAN, TASK, HSE06, HISS, DD-PBE0, DD-RSH-CAM, with the search for lower states, in our DFT code (168 atoms): 195 s on one H200.", "G₀W₀ on r²SCAN, in our DFT code (168 atoms): 43 s on one H200.", "effective masses by perturbation theory, in r²SCAN, TASK and HSE06, in our DFT code (168 atoms): 26 s on one H200.", "r²SCAN relaxations that test the cell's ageing, in our DFT code (167 atoms): 94 s on one H200."]}